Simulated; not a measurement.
{"formula": "ScZn2Al", "space_group": "Cmcm", "property": "plasma frequency and Fermi velocity", "method": {"name": "r²SCAN", "program": "The DFT code and BoltzTraP2 26.3.1", "known_error": "In our tests on 28 metals, its plasma frequencies missed the measured ones by 13% in the median and were mostly too high, most of all in the magnets Fe and FeSn, at 1.7 and 2.6 times the measured."}, "notes": ["BoltzTraP2 interpolated the bands from 660 irreducible k-points. The sums over the Fermi surface are at 300 K, without spin–orbit coupling. The plasma frequency is Drude's, unscreened. All electrons are taken to have one mean free path λ, which isn't calculated. Correlations that make electrons heavier are left out."], "structure": {"cell": {"a": 5.916, "b": 10.062, "c": 4.405}, "sites": [["Sc", "4c", 0, 0.1586, 0.25], ["Zn", "8g", 0.2352, 0.4144, 0.25], ["Al", "4c", 0, 0.6592, 0.25]], "relaxed_in": "r²SCAN", "starting_structure": "a calculated one from the Open Quantum Materials Database"}, "values": {"plasma_frequency_eV": 4.86, "rms_fermi_velocity_1e5_m_per_s": 6.21, "resistivity_times_mean_free_path_1e-16_ohm_m2": 14.0, "lowest_plasma_frequency_eV": 4.59, "highest_plasma_frequency_eV": 5.13, "resistivity_times_mean_free_path_along_best_axis_1e-16_ohm_m2": 12.9, "resistivity_times_mean_free_path_along_worst_axis_1e-16_ohm_m2": 16.3}, "ground_state": {"method": "r²SCAN", "program": "dft", "energy_above_hull_meV_per_atom": 46, "magnetic_order": "none"}, "notes_on_the_results": {"notes": ["The plasma frequency is 5.13 eV along b, 4.84 along c and 4.59 along a, with a root mean square of 4.86. On their own k-mesh, these sums have 0.38 states per eV and atom at the Fermi level.", "The resistivity times λ is 12.9 × 10⁻¹⁶ Ω m² along b, 13.1 along c and 16.3 along a, with a harmonic mean of 14.0."]}, "run_times": {"this_property": ["r²SCAN single point with band energies (8 atoms, 336 k-points, bands at 105 k-points): 15 s on 4 vCPUs (AMD EPYC).", "r²SCAN single point with band energies, 4 runs (8 atoms, 336 k-points): from 8 s to 10 s (both of those: bands at 320 k-points) on 16 vCPUs (AMD EPYC), summing to 37 s.", "BoltzTraP2, band interpolation and Boltzmann transport, 3 runs (8 atoms, 4 bands): from 10 s (105 irreducible k-points) to 11 s (660 irreducible k-points) on 4 vCPUs (AMD EPYC), summing to 31 s.", "Together these used 13 vCPU-minutes."]}}